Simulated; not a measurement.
{"subject": "A step of wet etching: the Sn–O bond of Sn(CH₃)₂(OH)–OSn(OH)₂CH₃, attacked in water by H₃PO₄, with 3 further water molecules", "context": "The cluster is a free molecule that stands for one site of a tin-oxo resist, with no lattice to hold it. A metal starts with at most four neighbours here, fewer than it has in many solids, and so may react far more easily than its film. Its levels include its uptake of water, which is taken to be fast, so they aren't like for like with a nonmetal's. It can take up only the case's own few waters, which it shares with any second metal, so it may still have too few. The etchant is met in hot phosphoric acid. Clusters and etchants are crossed systematically, so this needn't be a workable etch, and one step's rate isn't a film's etch rate.", "cluster_smiles": "[CH3][Sn]([OH])([OH])[O:2][Sn:1]([CH3])([CH3])[OH]", "etchant_smiles": "[OH:3]P(O)(O)=O", "numbered_atoms": "1 is the centre, 2 leaves it, and 3 or an atom like it attacks. Protons on N, O, S and halogens are free to move, so the names are of the starting forms.", "total_charge": 0, "method": {"search": "A learned potential (OrbMol-v2), with a correction for the solvent that we fitted to DFT, searched at random for the complexes, intermediates and saddles, with protons passing directly or by way of the other molecules. It kept only paths on which the named etchant breaks the named bond, though a water may bind the centre too, and which leave the cluster's other bonds whole. So an attack by another of the molecules, on another bond or on a capping group may be faster. It also left out structures with a further bridge to a metal, which can be much lower. Most of that search ran on a quicker network that we taught to copy the potential, which then refined the lowest. A second search tried more of the waters on each metal, and other ways of sharing them and their protons, at the minima and saddles of the likelier paths, and a third did so again at those that then seemed to decide the barrier. DFT converged those that seemed clearly lower, and ωB97M-V chose among them. B3LYP-D4 binds each of a metal's ligands about 10 kJ/mol more weakly than ωB97M-V. That, and its liking for H₃O⁺, were then allowed for in choosing those forms, the paths and the side wells. All structures are closed shells, so no path by way of radicals, or of the solid's own electrons and holes, was searched.", "structures_and_vibrations": "B3LYP-D4 in PySCF, in a C-PCM continuum of water with SMD's radii (but at least 2 Å for metals), then converged the lowest candidates, followed each saddle downhill to both its ends by relaxations in short steps, and gave the vibrations, by differences of its forces. Its basis is def2-SVP on H to F, and def2-TZVP on heavier atoms without the main groups' f functions, with diffuse functions on N, chalcogens and halogens. Every structure, vibration and energy here is from DFT or beyond. ", "energies": "Final energies are single points by PySCF, in the def2-TZVPD basis with density fitting, in SMD's continuum of water at 25 °C, with SMD18's radii for Br and I and at least 2 Å for each metal. Elements past Kr have def2's scalar-relativistic core potentials, and there is no other relativity, no spin–orbit coupling and no counterpoise correction. The second continuum is C-PCM, with 1.2 times the van der Waals radii (1.32 Å for H, and at least 2.4 Å for metals) and no surface tensions. The values in a vacuum are on the same structures. There most ions with two or more negative charges don't bind their last electrons, which only the basis holds in. CCSD(T) is a composite estimate of its basis limit in a vacuum, with ωB97M-V's solvation energy added: Hartree–Fock in quadruple zeta, MP2's correlation extrapolated from triple and quadruple zeta (both by PySCF), and Psi4's DLPNO-CCSD(T) less its local MP2 in triple zeta, with its normal cut-offs, but for a tight one on pairs and looser ones on triples. The bases are jun-cc-pV(n+d)Z for H, B to F and Al to Cl, cc-pwCVnZ for the d block, and aug-cc-pwCVnZ less its highest diffuse shell for the heavier p block, with core potentials from Cu on. The d block's outer cores and the heavier p block's d shells are correlated, and other cores are frozen. On 14 small reactions of ours, the local approximation was 0.014 eV (0.6% of their mean size) from canonical CCSD(T) on average, and at most 0.04 eV (3%), and bound every complex a little too weakly.", "charges_and_bond_orders": "Charges, Wiberg's bond orders (both in intrinsic atomic orbitals) and frontier levels are ωB97M-V's in SMD. Atoms are numbered by their lines in that point's own structure, and angles are in degrees.", "free_energies": "A free energy adds to each method's energy the zero-point and thermal terms of a rigid rotor and harmonic oscillator, with Grimme's free-rotor entropy for soft modes, at 1 mol/L. Each state is the lowest arrangement that was found for it, with no symmetry number or entropy of conformers, so values are for one bond. Changes of conformer and of hydrogen bonds, the moves of protons away from an intermediate's centre or within the reactants' and products' complexes, and a metal's uptake of water are all taken to be fast.", "barriers_and_rates": "The barrier is the largest rise in free energy along the path, from the separate reactants, their complex, or any intermediate that is reached before that rise's top. B3LYP-D4, with estimated thermal terms, judges which minima off the path are so reached. But where such a minimum seemed deep enough to raise the barrier, and its way in lay within about 30 kJ/mol of that top, ωB97M-V at 25 °C settles it for all methods. Every method's barrier is along the path that is lowest by ωB97M-V, which needn't be its own lowest. Rates are Eyring's, with no tunnelling or recrossing. The continuum is that of pure water at 25 °C at every temperature, which is a rough stand-in for a hot or concentrated bath, and its own entropy is counted in the energy. Bringing molecules together costs a gas's entropy here, so a barrier from the separate reactants probably grows too fast with temperature, by roughly 15 kJ/mol in 100 K, and these rates give no reliable activation energy."}, "known_errors": "These calculations missed their check against measurements, in every method. On 31 measured rates of molecules in water, ωB97M-V's barriers are 13 kJ/mol (17%) off on average, which is over a hundredfold in rate. It orders 49 of 53 clearly different pairs of molecules' rates rightly, but its differences are about as far off as the measured ones are large. Against 19 etch rates of Si, Ge and their compounds, each taken as one site's barrier, it's 27 kJ/mol (30%) off, and orders only 16 of 21 clear pairs rightly, so it doesn't predict selectivities. Its 22 activation energies are 30 kJ/mol (51%) too low on average. No molecule tested an oxidation, fluoride's attack on Si, or any bond of Si or Ge but Si–O, and nothing tested HfO₂, ZrO₂, a low-k film or any III–V compound but AlN. For metals, ωB97M-V's barriers are 15 kJ/mol (29%) too low on average for eight exchanges on dissolved Al and Ga. Against nine etch rates of metals' oxides they are 44 (54%) too low, and order only 8 of 14 clear pairs rightly. In our own tests, three new searches in place of the one, with an earlier and less thorough way of following them up, moved 102 barriers by 4 kJ/mol (6%) on average, 13 of them by over 10, and by at most 26. Converging and vibrating the structures again in a triple-zeta basis on every atom moved 21 smaller cases' barriers by 1.2 kJ/mol (1.4%) on average, and by at most 4. The forces leave out the grid's response. Adding it, on a finer grid, moved 34 structures' free energies by 0.3 kJ/mol on average (0.4% of a typical barrier), and by at most 3.", "separate_reactants": {"about": "The zero of every level is the cluster alone at 1 mol/L, and the etchant together with its waters at 1 mol/L, each in the continuum. Its metal has taken up no more water there, so the other levels include any that it then binds.", "cluster": {"centre": "Sn2", "centre's_charge": 1.76, "centre's_neighbours": [{"atoms": "Sn2–O5", "group": "O(Sn), which leaves", "length_ang": 2.024, "bond_order": 0.64, "charge": -1.06, "hydrogen_bonds_accepted": 0}, {"atoms": "Sn2–C1", "group": "CH₃", "length_ang": 2.133, "bond_order": 0.83, "charge": -0.88, "angle_from_the_leaving_atom": 107}, {"atoms": "Sn2–C3", "group": "CH₃", "length_ang": 2.133, "bond_order": 0.84, "charge": -0.88, "angle_from_the_leaving_atom": 106}, {"atoms": "Sn2–O4", "group": "OH", "length_ang": 2.053, "bond_order": 0.6, "charge": -0.93, "hydrogen_bonds_accepted": 1, "angle_from_the_leaving_atom": 100}], "highest_filled_eV": -9.97, "lowest_empty_eV": 0.33}, "etchant_with_its_waters": {"molecules": "H₃PO₄ + 3 H₂O", "highest_filled_eV": -11.023, "imaginary_modes_counted_as_real_per_cm": ["14i"]}}, "mechanism": "binding first: the metal takes a new group, beside its waters or in place of one, and the bond breaks afterwards", "lowest_path_found": [{"point": "the reactants' complex", "molecules": "Sn₂C₃H₁₇O₆⁺ + H₂PO₄⁻ + H₂O", "free_energy_at_25_C_kJ_per_mol": {"ωB97M-V": -36.6, "PBE0-D3(BJ)": -36.5, "r²SCAN-D4": -46.2, "LC-ωPBE-D3(BJ)": -38.2, "ωB97M-V in C-PCM": -33.3}, "energy_without_thermal_terms_by_ωB97M-V_kJ_per_mol": -119.8, "centre": "Sn6", "centre's_charge": 1.73, "centre's_neighbours": [{"atoms": "Sn6–O5", "group": "O(Sn), which leaves", "length_ang": 2.015, "bond_order": 0.63, "charge": -0.99, "hydrogen_bonds_accepted": 1}, {"atoms": "Sn6–C7", "group": "CH₃", "length_ang": 2.124, "bond_order": 0.85, "charge": -0.86, "angle_from_the_leaving_atom": 108}, {"atoms": "Sn6–C8", "group": "CH₃", "length_ang": 2.129, "bond_order": 0.85, "charge": -0.86, "angle_from_the_leaving_atom": 116}, {"atoms": "Sn6–O9", "group": "OH₂", "length_ang": 2.32, "bond_order": 0.28, "charge": -0.74, "hydrogen_bonds_accepted": 0, "angle_from_the_leaving_atom": 88}, {"atoms": "Sn6–O17", "group": "OH₂", "length_ang": 2.313, "bond_order": 0.28, "charge": -0.74, "hydrogen_bonds_accepted": 0, "angle_from_the_leaving_atom": 87}]}, {"point": "saddle 1", "what": "Between the two ends of its descents, Sn6–O13 forms and Sn6–O17 breaks.", "unstable_mode_per_cm": "57i", "that_mode_mostly_changes": ["Sn6–O13"], "free_energy_at_25_C_kJ_per_mol": {"ωB97M-V": -21.3, "PBE0-D3(BJ)": -5.7, "r²SCAN-D4": -25.4, "LC-ωPBE-D3(BJ)": -14.9, "ωB97M-V in C-PCM": -23.4}, "energy_without_thermal_terms_by_ωB97M-V_kJ_per_mol": -97.5, "centre": "Sn6", "centre's_charge": 1.72, "centre's_neighbours": [{"atoms": "Sn6–O5", "group": "OH(Sn), which leaves", "length_ang": 2.166, "bond_order": 0.4, "charge": -0.84, "hydrogen_bonds_accepted": 0}, {"atoms": "Sn6–C7", "group": "CH₃", "length_ang": 2.125, "bond_order": 0.85, "charge": -0.85, "angle_from_the_leaving_atom": 97}, {"atoms": "Sn6–C8", "group": "CH₃", "length_ang": 2.125, "bond_order": 0.84, "charge": -0.85, "angle_from_the_leaving_atom": 109}, {"atoms": "Sn6–O9", "group": "OH", "length_ang": 2.083, "bond_order": 0.52, "charge": -0.9, "hydrogen_bonds_accepted": 1, "angle_from_the_leaving_atom": 82}, {"atoms": "Sn6–O13", "group": "O(P)", "length_ang": 2.691, "bond_order": 0.14, "charge": -1.07, "hydrogen_bonds_accepted": 1, "angle_from_the_leaving_atom": 65}, {"atoms": "Sn6–O17", "group": "OH₂", "length_ang": 2.572, "bond_order": 0.17, "charge": -0.74, "hydrogen_bonds_accepted": 0, "angle_from_the_leaving_atom": 163}]}, {"point": "intermediate 1", "what": "an intermediate with the bond whole, and a new group other than water on the metal", "molecules": "Sn₂C₃H₁₅PO₈ + 3 H₂O", "free_energy_at_25_C_kJ_per_mol": {"ωB97M-V": -48.1, "PBE0-D3(BJ)": -47.1, "r²SCAN-D4": -52.2, "LC-ωPBE-D3(BJ)": -49.3, "ωB97M-V in C-PCM": -44.8}, "energy_without_thermal_terms_by_ωB97M-V_kJ_per_mol": -130.3, "centre": "Sn6", "centre's_charge": 1.74, "centre's_neighbours": [{"atoms": "Sn6–O5", "group": "OH(Sn), which leaves", "length_ang": 2.265, "bond_order": 0.3, "charge": -0.86, "hydrogen_bonds_accepted": 0}, {"atoms": "Sn6–C7", "group": "CH₃", "length_ang": 2.123, "bond_order": 0.86, "charge": -0.85, "angle_from_the_leaving_atom": 93}, {"atoms": "Sn6–C8", "group": "CH₃", "length_ang": 2.122, "bond_order": 0.86, "charge": -0.85, "angle_from_the_leaving_atom": 93}, {"atoms": "Sn6–O9", "group": "OH₂", "length_ang": 2.246, "bond_order": 0.34, "charge": -0.75, "hydrogen_bonds_accepted": 0, "angle_from_the_leaving_atom": 166}, {"atoms": "Sn6–O14", "group": "O(P)", "length_ang": 2.076, "bond_order": 0.51, "charge": -0.99, "hydrogen_bonds_accepted": 0, "angle_from_the_leaving_atom": 76}]}, {"point": "held point 1", "what": "No lower saddle was found for this part, in which Sn6–O5 breaks. In its place this is the structure relaxed with O5–Sn6 held apart, from which DFT falls to the bonded side when it's let go.", "force_left_on_that_bond_eV_per_ang": 0.08, "free_energy_at_25_C_kJ_per_mol": {"ωB97M-V": -16.3, "PBE0-D3(BJ)": -24.5, "r²SCAN-D4": -24.8, "LC-ωPBE-D3(BJ)": -18.6, "ωB97M-V in C-PCM": -7.8}, "energy_without_thermal_terms_by_ωB97M-V_kJ_per_mol": -96.7, "centre": "Sn6", "centre's_charge": 1.76, "centre's_neighbours": [{"atoms": "Sn6–O5", "group": "OH(Sn), which leaves", "length_ang": 4.047, "bond_order": 0, "charge": -0.95, "hydrogen_bonds_accepted": 0}, {"atoms": "Sn6–C7", "group": "CH₃", "length_ang": 2.123, "bond_order": 0.87, "charge": -0.86, "angle_from_the_leaving_atom": 79}, {"atoms": "Sn6–C8", "group": "CH₃", "length_ang": 2.123, "bond_order": 0.87, "charge": -0.85, "angle_from_the_leaving_atom": 82}, {"atoms": "Sn6–O9", "group": "OH", "length_ang": 2.033, "bond_order": 0.63, "charge": -0.89, "hydrogen_bonds_accepted": 1, "angle_from_the_leaving_atom": 156}, {"atoms": "Sn6–O14", "group": "O(P)", "length_ang": 2.086, "bond_order": 0.48, "charge": -0.98, "hydrogen_bonds_accepted": 1, "angle_from_the_leaving_atom": 59}]}, {"point": "the products' complex", "molecules": "SnC₂H₁₁PO₆ + SnCH₈O₄ + H₂O", "free_energy_at_25_C_kJ_per_mol": {"ωB97M-V": -39.2, "PBE0-D3(BJ)": -38.5, "r²SCAN-D4": -50.1, "LC-ωPBE-D3(BJ)": -38.3, "ωB97M-V in C-PCM": -40.4}, "energy_without_thermal_terms_by_ωB97M-V_kJ_per_mol": -128.6, "centre": "Sn6", "centre's_charge": 1.74, "centre's_neighbours": [{"atoms": "Sn6–O5", "group": "OH(Sn), which leaves", "length_ang": 4.069, "bond_order": 0, "charge": -0.9, "hydrogen_bonds_accepted": 1}, {"atoms": "Sn6–C7", "group": "CH₃", "length_ang": 2.123, "bond_order": 0.86, "charge": -0.85}, {"atoms": "Sn6–C8", "group": "CH₃", "length_ang": 2.122, "bond_order": 0.87, "charge": -0.85}, {"atoms": "Sn6–O10", "group": "O(P)", "length_ang": 2.066, "bond_order": 0.53, "charge": -0.99, "hydrogen_bonds_accepted": 1}, {"atoms": "Sn6–O16", "group": "OH₂", "length_ang": 2.383, "bond_order": 0.25, "charge": -0.76, "hydrogen_bonds_accepted": 0}, {"atoms": "Sn6–O17", "group": "OH₂", "length_ang": 2.221, "bond_order": 0.36, "charge": -0.75, "hydrogen_bonds_accepted": 0}]}], "barrier": {"at_25_C_kJ_per_mol": {"ωB97M-V": 31.8, "PBE0-D3(BJ)": 30.8, "r²SCAN-D4": 27.4, "LC-ωPBE-D3(BJ)": 30.7, "ωB97M-V in C-PCM": 37.1}, "range_over_the_methods_kJ_per_mol": 9.7, "that_range_as_percent_of_ωB97M-V's_barrier": 31, "by_ωB97M-V_it_runs": "from intermediate 1 to held point 1", "its_parts_by_ωB97M-V_kJ_per_mol": {"energy_in_a_vacuum": 32.5, "the_continuum": 1.1, "zero_point_energy": -2.5, "thermal_enthalpy": -2.7, "minus_T_times_entropy": 3.4}, "the_same_rise_by_the_structures'_B3LYP-D4_kJ_per_mol": 30.1}, "rates": [{"celsius": 25, "barrier_by_ωB97M-V_kJ_per_mol": 31.8, "log10_of_the_rate_per_second_with_1_mol_per_L_of_etchant": {"ωB97M-V": 7.2, "PBE0-D3(BJ)": 7.4, "r²SCAN-D4": 8.0, "LC-ωPBE-D3(BJ)": 7.4, "ωB97M-V in C-PCM": 6.3}}, {"celsius": 80, "barrier_by_ωB97M-V_kJ_per_mol": 32.5, "log10_of_the_rate_per_second_with_1_mol_per_L_of_etchant": {"ωB97M-V": 8.1, "PBE0-D3(BJ)": 8.4, "r²SCAN-D4": 8.7, "LC-ωPBE-D3(BJ)": 8.2, "ωB97M-V in C-PCM": 7.3}}, {"celsius": 160, "barrier_by_ωB97M-V_kJ_per_mol": 33.9, "log10_of_the_rate_per_second_with_1_mol_per_L_of_etchant": {"ωB97M-V": 8.9, "PBE0-D3(BJ)": 9.5, "r²SCAN-D4": 9.4, "LC-ωPBE-D3(BJ)": 9.0, "ωB97M-V in C-PCM": 8.2}}], "other_minima": [{"point": "intermediate 2", "what": "an intermediate with the bond whole, and a new group other than water on the metal", "molecules": "Sn₂C₃H₁₇PO₉ + 2 H₂O", "free_energy_at_25_C_kJ_per_mol": {"ωB97M-V": -41.8, "PBE0-D3(BJ)": -38.1, "r²SCAN-D4": -47.6, "LC-ωPBE-D3(BJ)": -40.3, "ωB97M-V in C-PCM": -44.0}, "energy_without_thermal_terms_by_ωB97M-V_kJ_per_mol": -124.8, "centre": "Sn6", "centre's_charge": 1.71, "centre's_neighbours": [{"atoms": "Sn6–O5", "group": "O(Sn), which leaves", "length_ang": 2.061, "bond_order": 0.57, "charge": -0.96, "hydrogen_bonds_accepted": 2}, {"atoms": "Sn6–C7", "group": "CH₃", "length_ang": 2.129, "bond_order": 0.85, "charge": -0.85, "angle_from_the_leaving_atom": 115}, {"atoms": "Sn6–C8", "group": "CH₃", "length_ang": 2.124, "bond_order": 0.86, "charge": -0.86, "angle_from_the_leaving_atom": 108}, {"atoms": "Sn6–O9", "group": "OH₂", "length_ang": 2.327, "bond_order": 0.28, "charge": -0.77, "hydrogen_bonds_accepted": 0, "angle_from_the_leaving_atom": 85}, {"atoms": "Sn6–O13", "group": "O(P)", "length_ang": 2.211, "bond_order": 0.36, "charge": -1.03, "hydrogen_bonds_accepted": 0, "angle_from_the_leaving_atom": 87}]}], "net_reaction": {"about": "That bond's reaction with the neutral reagent, between separate molecules in the continuum with no explicit water, each at 1 mol/L but for water, which is pure. Against eight measured equilibria, ωB97M-V's net reactions are 28 kJ/mol (109%) too favourable for the four in which HF replaces a borate's OH, and 6 (47%) off on average for the rest.", "smiles": "O=P(O)(O)O + [CH3][Sn]([CH3])([OH])[O][Sn]([CH3])([OH])[OH] >> [CH3][Sn]([CH3])([OH])[O]P(=O)(O)O + [CH3][Sn]([OH])([OH])[OH]", "free_energy_at_25_C_kJ_per_mol": {"ωB97M-V": -44.8, "PBE0-D3(BJ)": -47.7, "r²SCAN-D4": -44.3, "LC-ωPBE-D3(BJ)": -47.0, "CCSD(T)": -40.5, "ωB97M-V in C-PCM": -35.9}, "energy_without_thermal_terms_by_ωB97M-V_kJ_per_mol": -35.9}, "other_saddles_or_held_points": {"about": "These are the structures' own B3LYP-D4 energies, with no thermal terms, above the reactants' complex. None is on the paths above.", "list": [{"between": ["intermediate 2", "intermediate 1"], "is_a_saddle": true, "energy_kJ_per_mol": 2.6, "changing_bonds_ang": ["O–H 1.23", "O–H 1.19"]}, {"between": ["intermediate 2", "a side reaction's product"], "is_a_saddle": true, "energy_kJ_per_mol": 22.5, "changing_bonds_ang": ["Sn–O 2.53", "O–H 1.16", "O–H 1.26"]}, {"between": ["the reactants' complex", "intermediate 2"], "is_a_saddle": false, "energy_kJ_per_mol": 27.7, "changing_bonds_ang": ["Sn–O 3.65"]}, {"between": ["an intermediate with the bond whole, and a new group other than water on the metal", "an intermediate with the bond whole, and a new group other than water on the metal"], "is_a_saddle": true, "energy_kJ_per_mol": 34.2, "changing_bonds_ang": ["O–H 1.18", "O–H 1.24"]}, {"between": ["the reactants' complex", "an intermediate with the bond whole, and a new group other than water on the metal"], "is_a_saddle": true, "energy_kJ_per_mol": 35.7, "changing_bonds_ang": ["O–H 1.20", "Sn–O 2.77", "O–H 1.22"]}, {"between": ["intermediate 2", "an intermediate with the bond whole, and a new group other than water on the metal"], "is_a_saddle": true, "energy_kJ_per_mol": 44.5, "changing_bonds_ang": ["O–H 1.53", "O–H 1.25", "O–H 1.18", "O–H 1.03"]}, {"between": ["intermediate 1", "an intermediate with the bond whole, and a new group other than water on the metal"], "is_a_saddle": true, "energy_kJ_per_mol": 46.6, "changing_bonds_ang": ["O–H 1.58", "O–H 1.27", "O–H 1.15", "O–H 1.02"]}, {"between": ["the reactants' complex", "an intermediate with the bond whole, and a new group other than water on the metal"], "is_a_saddle": true, "energy_kJ_per_mol": 56.3, "changing_bonds_ang": ["Sn–O 3.44"]}, {"between": ["the products' complex", "intermediate 2"], "is_a_saddle": true, "energy_kJ_per_mol": 67.7, "changing_bonds_ang": ["O–Sn 2.74"]}]}, "starts_in_the_search": 29152, "doubts": ["Some of these results are doubtful; see the notes after them."], "series": ["Sn(OH)–OSn(OH)₂CH₃, with OH or CH₃ on the centre, in which what changes is the number of CH₃ groups on the centre", "Sn(CH₃)₂(OH)–OSn(OH)₂CH₃ with each etchant"], "structures_ang": {"the separate cluster": ["C -0.303 2.762 0.240", "Sn -0.181 1.113 -1.106", "C -0.984 0.934 -3.074", "O 1.833 0.722 -1.176", "O -0.809 -0.524 -0.095", "Sn 0.174 -1.406 1.383", "C -0.379 -3.389 1.895", "O -0.074 -0.210 2.993", "O 2.107 -1.168 0.878", "H 0.204 2.470 1.172", "H 0.192 3.637 -0.204", "H -1.360 2.987 0.442", "H -2.081 0.984 -3.017", "H -0.669 -0.034 -3.487", "H -0.601 1.756 -3.695", "H 2.083 0.279 -2.002", "H 0.272 -3.721 2.714", "H -1.430 -3.380 2.215", "H -0.246 -4.025 1.010", "H 0.105 0.718 2.768", "H 2.148 -0.506 0.146"], "the reactants' complex": ["C 1.272 -2.743 -0.968", "Sn -0.481 -1.689 -0.399", "O -2.057 -2.457 0.629", "O 0.345 -1.621 1.813", "O -0.466 0.296 -0.164", "Sn 1.154 1.493 -0.177", "C 0.553 3.417 -0.845", "C 2.970 0.589 0.467", "O 1.570 0.761 -2.339", "O -3.301 1.279 3.595", "P -2.444 0.477 2.674", "O -3.116 -0.962 2.500", "O -2.456 1.140 1.224", "O -0.982 0.278 3.078", "O -1.539 -1.665 -2.183", "O -0.629 0.320 -3.692", "O 0.618 2.032 2.007", "H 1.209 -2.959 -2.042", "H 1.330 -3.671 -0.384", "H 2.131 -2.096 -0.747", "H -2.770 -2.714 0.022", "H 0.233 -2.457 2.292", "H 0.710 3.488 -1.930", "H -0.513 3.535 -0.603", "H 1.145 4.179 -0.321", "H 3.563 0.296 -0.409", "H 2.709 -0.293 1.067", "H 3.522 1.313 1.082", "H 0.742 0.603 -2.896", "H 2.066 -0.073 -2.361", "H -2.690 -1.542 1.790", "H -1.675 0.829 0.640", "H -2.484 -1.491 -2.046", "H -0.480 -0.012 -4.590", "H -0.156 -0.928 2.344", "H -1.010 -0.452 -3.177", "H 0.017 1.356 2.464", "H 1.391 2.144 2.584"], "saddle 1": ["C 3.187 -2.691 -0.151", "Sn 1.442 -1.474 -0.344", "O 2.035 0.233 -1.331", "O 1.901 -0.498 1.651", "O -0.433 -0.662 0.093", "Sn -1.208 1.198 0.889", "C -3.230 0.567 1.069", "C -0.012 2.798 0.165", "O -0.216 0.549 2.601", "O -1.819 1.618 -4.118", "P -1.099 0.837 -3.066", "O -0.860 -0.647 -3.625", "O -1.762 0.736 -1.704", "O 0.366 1.457 -2.910", "O 0.356 -3.136 1.021", "O 0.476 -2.213 -2.022", "O -2.049 3.033 2.482", "H 3.078 -3.556 -0.819", "H 3.279 -3.018 0.893", "H 4.055 -2.085 -0.443", "H 2.496 0.855 -0.747", "H 2.320 -1.106 2.281", "H -3.335 -0.404 0.568", "H -3.880 1.314 0.593", "H -3.469 0.478 2.137", "H 0.345 3.365 1.035", "H -0.622 3.435 -0.488", "H 0.830 2.377 -0.394", "H 1.091 -0.076 2.128", "H -0.073 1.273 3.229", "H -0.339 -1.255 -3.001", "H -1.343 3.579 2.863", "H -0.942 -0.629 -0.747", "H 0.550 -4.056 0.774", "H 1.049 -2.812 -2.525", "H -0.610 -3.048 0.973", "H 0.983 0.980 -2.259", "H -2.537 2.685 3.246"], "intermediate 1": ["C 1.368 -1.024 3.170", "Sn 1.531 0.878 2.255", "O 2.936 1.169 0.858", "O 1.954 2.271 3.640", "O -0.143 1.736 1.450", "Sn -1.435 0.485 0.073", "C -1.590 2.047 -1.357", "C -2.567 -0.318 1.677", "O -2.221 -1.005 -1.414", "O 2.747 -1.146 -0.389", "P 1.280 -1.128 -1.028", "O 1.255 -0.190 -2.224", "O 0.920 -2.560 -1.314", "O 0.385 -0.514 0.125", "O -0.954 -0.513 -3.704", "O -1.485 -3.421 -0.615", "O 2.037 2.304 -1.452", "H 1.949 -1.732 2.567", "H 0.304 -1.294 3.172", "H 1.762 -0.947 4.191", "H 2.604 1.713 0.094", "H 2.153 3.133 3.239", "H -1.506 3.009 -0.836", "H -0.773 1.926 -2.080", "H -2.560 1.957 -1.862", "H -3.399 -0.911 1.277", "H -1.890 -0.951 2.268", "H -2.943 0.510 2.293", "H -1.812 -0.883 -2.321", "H 2.979 -0.275 0.053", "H -0.545 -3.190 -0.866", "H 1.698 1.436 -1.797", "H -0.832 -1.285 -4.277", "H -0.080 -0.389 -3.239", "H -1.735 -4.159 -1.191", "H -2.046 -1.955 -1.145", "H -0.595 2.359 2.044", "H 1.249 2.854 -1.334"], "held point 1": ["C 1.704 -3.879 -1.189", "Sn 0.017 -2.671 -0.739", "O -1.751 -3.639 -0.574", "O -0.013 -1.811 1.078", "O -0.333 -1.221 -2.065", "Sn 1.842 1.614 -0.164", "C 1.378 2.619 -1.976", "C 3.051 -0.069 0.296", "O 2.180 3.107 1.174", "O -1.570 2.904 0.027", "P -1.477 1.361 0.288", "O -2.270 1.131 1.630", "O -2.056 0.604 -0.866", "O 0.001 0.986 0.589", "O -3.660 -1.661 -0.357", "O -2.494 -1.389 2.152", "O -0.132 4.405 1.534", "H 1.738 -4.699 -0.459", "H 2.597 -3.245 -1.110", "H 1.585 -4.267 -2.209", "H -3.143 -0.860 -0.597", "H 0.127 -0.844 0.989", "H 0.864 3.555 -1.718", "H 2.311 2.825 -2.517", "H 0.722 1.971 -2.572", "H 2.865 -0.344 1.343", "H 4.105 0.202 0.147", "H 2.768 -0.892 -0.374", "H 0.760 3.960 1.488", "H 2.593 2.785 1.991", "H -2.371 0.146 1.900", "H -0.949 -0.549 -1.686", "H -3.045 -2.412 -0.540", "H -1.857 -4.332 -1.246", "H -3.065 -1.588 1.372", "H -1.593 -1.663 1.841", "H -0.402 4.354 2.464", "H -1.028 3.505 0.657"], "the products' complex": ["C -0.326 3.593 2.917", "Sn -0.328 1.970 1.549", "O -1.856 1.730 0.220", "O 0.969 2.480 0.003", "O 0.770 0.330 1.936", "Sn 0.625 -1.359 -1.762", "C -0.493 -0.085 -3.040", "C 2.261 -2.711 -1.744", "O 3.298 -0.088 1.152", "O -0.283 -1.463 0.090", "P -1.787 -1.801 0.467", "O -1.939 -1.641 1.962", "O -2.662 -0.699 -0.293", "O -2.186 -3.140 -0.109", "O -1.855 0.803 2.874", "O -0.756 -3.232 -2.280", "O 1.898 0.338 -1.103", "H 0.162 4.452 2.438", "H 0.228 3.281 3.813", "H -1.368 3.826 3.172", "H 0.456 -0.393 1.347", "H 0.635 3.203 -0.550", "H -1.376 -0.624 -3.406", "H 0.149 0.225 -3.877", "H -0.792 0.787 -2.444", "H 2.035 -3.487 -1.001", "H 2.358 -3.159 -2.741", "H 3.175 -2.167 -1.471", "H 2.427 0.152 1.572", "H -1.395 -3.324 -1.502", "H -2.376 0.248 -0.081", "H -1.926 -0.156 2.552", "H 3.896 0.647 1.357", "H -2.755 1.165 2.840", "H -1.580 2.068 -0.648", "H -1.311 -3.078 -3.062", "H 1.462 1.194 -0.767", "H 2.545 0.112 -0.381"], "intermediate 2": ["C 1.929 -3.184 0.477", "Sn 0.262 -1.867 0.459", "O -1.698 -2.371 0.326", "O 0.122 -2.648 -1.879", "O 0.213 -0.039 -0.363", "Sn -0.833 1.555 0.421", "C -2.367 1.048 1.806", "C 0.025 3.344 -0.337", "O 0.706 1.419 2.162", "O -3.171 0.508 -3.513", "P -2.370 0.197 -2.301", "O -2.980 -1.102 -1.613", "O -2.249 1.312 -1.260", "O -0.868 -0.192 -2.711", "O 2.659 0.694 -1.198", "O 0.174 -1.166 2.402", "O 3.187 1.864 1.201", "H 1.586 -4.172 0.145", "H 2.317 -3.221 1.503", "H 2.678 -2.781 -0.217", "H -2.144 -2.225 1.177", "H -0.376 -2.017 -2.438", "H -2.650 0.003 1.621", "H -3.227 1.706 1.619", "H -2.001 1.170 2.833", "H -0.777 3.988 -0.720", "H 0.710 3.066 -1.151", "H 0.577 3.850 0.466", "H -0.349 -3.494 -1.951", "H 0.647 0.453 2.415", "H 0.697 -1.721 3.002", "H 3.336 2.816 1.095", "H -2.468 -1.521 -0.850", "H 1.737 0.425 -0.936", "H 1.639 1.579 1.848", "H 2.541 1.313 -1.934", "H -0.286 -0.099 -1.884", "H 3.073 1.512 0.281"]}, "notes_on_the_results": {"doubts": ["The highest point of the climb is held point 1, and no saddle, so the barrier is only a rough one."]}, "run_times": ["search by a learned potential (OrbMol-v2) plus a model of solvation, 3 runs (38 atoms): 916 to 1,065 s each on 32 vCPUs (AMD EPYC, Intel Xeon).", "convergence of saddles, with the descents to their ends, by B3LYP-D4 in C-PCM water, in PySCF, 22 runs (38 atoms): 904 to 2,477 s each on 16 vCPUs (AMD EPYC, Intel Xeon).", "relaxation of the lowest candidates by B3LYP-D4 in C-PCM water, in PySCF, 9 runs (38 atoms): 214 to 1,797 s each on 16 vCPUs (AMD EPYC, Intel Xeon).", "search by a learned potential (OrbMol-v2) plus a model of solvation, 8 runs (11 to 38 atoms): 76 to 3,415 s each on 16 vCPUs (AMD EPYC, Intel Xeon).", "vibrations by B3LYP-D4 in C-PCM water, in PySCF, 14 runs (38 atoms): 1,130 to 1,888 s each on 32 vCPUs (AMD EPYC, Intel Xeon).", "def2-TZVPD single points in PySCF, in four functionals in SMD water, and in ωB97M-V also in C-PCM and a vacuum, 12 runs (38 atoms): 850 to 1,111 s each on 16 vCPUs (AMD EPYC, Intel Xeon).", "relaxation of the lowest candidates by B3LYP-D4 in C-PCM water, in PySCF, 3 runs (18 to 21 atoms): 197 to 451 s each on 8 vCPUs (AMD EPYC, Intel Xeon).", "vibrations by B3LYP-D4 in C-PCM water, in PySCF, 5 runs (17 to 21 atoms): 212 to 457 s each on 16 vCPUs (AMD EPYC, Intel Xeon).", "relaxation of the lowest candidates by B3LYP-D4 in C-PCM water, in PySCF, 4 runs (8 to 17 atoms): 66 to 276 s each on 4 vCPUs (AMD EPYC, Intel Xeon).", "def2-TZVPD single points in PySCF, in four functionals in SMD water, and in ωB97M-V also in C-PCM and a vacuum, 7 runs (8 to 21 atoms): 126 to 466 s each on 4 vCPUs (AMD EPYC, Intel Xeon).", "search by a learned potential (OrbMol-v2) plus a model of solvation (8 atoms): 161 s on 4 vCPUs (AMD EPYC).", "vibrations by B3LYP-D4 in C-PCM water, in PySCF, 2 runs (8 to 11 atoms): 79 to 174 s each on 4 vCPUs (AMD EPYC, Intel Xeon)."]}